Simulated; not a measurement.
{"formula": "ZnGa2O4", "space_group": "Imma", "property": "point defect", "of": {"defect": "interstitial Ga"}, "method": {"name": "r²SCAN supercell at one k-point, searched from several starting structures in PBEsol, corrected for its size, and set against HSE06's band edges", "program": "VASP 6.6.1, with our DFT code for the band edges and the permittivity, and pydefect 0.10.1 for the correction"}, "notes": ["Charges from +3 to +1 were calculated, in a supercell of 84 atoms whose images lie 10.2 Å apart. There, at one mean-value k-point, away from Γ, VASP relaxed eight defect structures with PBEsol, and then, with r²SCAN, the best at each charge that the defect held. A relaxation stops, often at its first step in the second functional, once it is predicted to gain under 4 meV more in the first or 8 meV in the second, and that gain is counted. One that runs out of steps may have up to 50 meV left. The size correction (after Kumagai and Oba) uses a static permittivity of 10.8 to 11.9 by axis.", "The remaining notes are on the crystal's structure and ground state.", "The gap of an oxide of Zn, Cd, In or tetravalent Sn in r²SCAN is often half the real one."], "caution": "Some of these results are doubtful; see the notes after them.", "structure": {"cell": {"a": 5.811, "b": 5.934, "c": 8.328}, "sites": [["Zn", "4c", 0.25, 0.25, 0.25], ["Ga", "4a", 0, 0, 0], ["Ga", "4e", 0, 0.25, 0.6347], ["O", "8h", 0, 0.005, 0.2354], ["O", "8i", 0.2352, 0.25, 0.9979]], "relaxed_in": "r²SCAN", "starting_structure": "a guess, made by putting other elements into another crystal's structure, and relaxing or resizing it with learned potentials"}, "values": {"host_band_gap_eV": 3.36, "stable_charges": [3, 1], "further_charges_may_be_stable": true, "transition_levels": [{"charges": "+3/+1", "above_valence_band_eV": 2.71, "below_conduction_band_eV": 0.65}], "formation_energy_with_fermi_level_at_valence_band_top_eV": {"+3": -3.23, "+1": 2.19}, "formation_energy_with_fermi_level_in_mid_gap_eV": 1.82, "growth_for_these_energies": {"favours_the_defect": "most", "chemical_potentials_from_elements_at_0_K_eV": {"Ga": -0.31}, "in_equilibrium_with": ["elemental Zn", "solid Ga₂O₃ from the Materials Project", "solid ZnO from the Materials Project"]}, "opposite_growth": {"chemical_potentials_from_elements_at_0_K_eV": {"Ga": -3.57}, "in_equilibrium_with": ["O₂ gas at 1000 K and 1 bar", "solid Ga₂O₃ from the Materials Project"], "adds_to_formation_energy_eV": 3.26}}, "ground_state": {"method": "r²SCAN", "program": "our DFT code", "energy_above_hull_meV_per_atom": 57, "magnetic_order": "none"}, "notes_on_the_results": {"notes": ["Aligned by the mean electrostatic potential, HSE06's valence-band top lies 0.99 eV below r²SCAN's, and its conduction-band bottom 0.32 eV above r²SCAN's, whose gap is 2.06 eV with the supercell's settings. Unless it is said below, a deep level stays put while those edges move, so its depth changes by that edge's shift.", "The level (+3/+1) takes more than one electron at once (negative U), and there the charge +2 lies 0.17 eV higher with its electron self-trapped (and its self-interaction taken out).", "At a charge of +3, it has 4 O at 1.80 to 1.85 Å, and 2 Zn atoms have moved 0.8 to 0.9 Å away from it. At a charge of +1, it has 4 O at 1.92 to 1.95 Å and 1 Ga at 2.25 Å.", "These energies put the crystal 3 meV per atom above its competing phases of other formulas, which is within the functional's error, so it is taken as level with them, which narrows the chemical potentials' range or fixes them. From its element at 0 K, whatever else that would form, it costs 0.31 eV less.", "The following capture's numbers are only for information, and aren't settled, since one of its two states is never stable. At a charge of +2 the defect can capture a hole from the valence-band top, which frees 2.89 eV. The atoms then move, by 4.1 amu^½ Å in mass-weighted distance, and give 2.09 eV to phonons, so the emission peaks at 0.79 eV. Of that relaxation, 0.32 eV is the correction for the cell's size, mostly for the ions' polarisation beyond it. The motion and its forces are only those within the cell. By the forces that set off that motion, the phonons' mean energy is 47 meV, and so the Huang–Rhys factor is 45. That makes the band 0.74 eV wide at half its height in the cold, and 0.87 eV at 300 K. The two states' parabolas cross 0.07 eV up, which is the classical barrier to capture without light. Any error in HSE06's gap passes into these energies. This capture is at the level (+3/+2), 2.89 eV above the valence-band top and 0.48 eV below the conduction-band bottom. That isn't among the levels above, since the state at a charge of +2 misses being stable by 0.17 eV where it comes nearest. In that state the electron traps itself. 26% of its orbital is on one Ga, with 30% in all on two O and 11% on another Ga nearby. The first Ga's 4 bonds to O, of 1.78 to 1.98 Å, lengthen by between 0.01 and 0.41 Å.", "No run was made at a negative charge, since the search stops where PBEsol shows no level of the defect's own for more electrons, so such a state isn't ruled out.", "No charge more negative than +1 was calculated. The defect may rearrange again to take more carriers, so which of those are stable isn't known.", "These numbers aren't settled, and are only for information. With the Fermi level at the valence-band top, the formation energy came out at 5.53 eV at a charge of 0. Counted from the valence-band top, the runs put the level (+1/0) at 3.34 eV.", "With the Fermi level at the valence-band top, the formation energy is −0.34 eV at a charge of +2. By these runs that charge is never stable.", "O₂ is taken as no richer than at 1000 K and 1 bar, and all else is at 0 K. With the Fermi level less than 1.08 eV above the valence-band top its energy is below zero, so it would form until it had pushed the Fermi level back.", "The size correction reaches 2.2 eV, so the energy at a charge of +3 is less sure. Only its likeliest places were calculated, so a lower one may have been missed. Only the nearest neighbours are listed, so longer bonds may be left out. HSE06 often makes so wide a gap too narrow, by a few tenths of an eV or, in the widest, by over 2 eV, so levels may lie further from one edge or both than is given, and one just inside the true gap may be missed. The edges' error also passes into the formation energies of charged states, and of those with a shallow or localised carrier.", "The remaining notes are on the crystal's structure and ground state.", "The crystal lies 57 meV per atom above another structure of this formula, one from the Materials Project in space group Fd-3m."], "on_the_method": {"known_error": "This sort of defect wasn't checked systematically, but donors' levels deeper than 0.1 eV were 0.4 eV from measured ones on average, and anion vacancies' 0.6 eV; formation energies were 0.5 eV off for Schottky and Frenkel pairs, nearly all in halides, and a like calculation of neutral oxygen vacancies was 0.8 eV off."}}, "run_times": {"this_property": ["Our DFT code, r²SCAN single point (14 atoms, 4×4×4 k-mesh): 8 s on 4 vCPUs (AMD EPYC).", "Our DFT code, HSE06 single point (14 atoms, 4×4×4 k-mesh): 16 s on 16 vCPUs (AMD EPYC).", "Our DFT code, r²SCAN single point with band energies (14 atoms, 5×5×5 k-mesh, bands at 4 k-points): 12 s on 4 vCPUs (AMD EPYC).", "Our DFT code, r²SCAN DFPT Γ-point phonons, permittivity and Born charges with their ground state (14 atoms, 5×5×5 k-mesh, further k-points of its own for the field's response): 43 s on 16 vCPUs (AMD EPYC).", "pydefect, finite-size charge corrections, 15 runs: 2 to 6 s each on 4 vCPUs, summing to 38 s.", "Its runs, timed or not, include those on the perfect crystal, and any on an element, but not those behind its hull of competing phases."]}}